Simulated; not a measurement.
{"formula": "CaHf2WO8", "space_group": "Cmmm", "property": "band gap under pressure", "method": {"name": "r²SCAN, from cells of slightly less and more volume with the shape and atoms relaxed, at 0 K", "program": "dft", "known_error": "In our tests of r²SCAN on nine mostly stiff crystals without moments, the gap's dE/d ln V was on average 1.0 eV from the measured one and its dE/dP 7 meV per GPa, though a soft crystal's error per GPa can be many times that."}, "notes": ["The slopes leave out spin–orbit coupling, which can change them.", "The remaining notes are on the crystal's structure and ground state.", "The gap in r²SCAN is typically 20 to 30% too narrow, by our tests."], "values": {"gap_slope_with_pressure_meV_per_GPa": 14.8, "gap_slope_with_log_volume_eV": -2.88, "least_direct_gap_slope_with_log_volume_eV": -3.79, "hydrostatic_bulk_modulus_GPa": 195}, "structure": {"cell": {"a": 6.773, "b": 6.878, "c": 6.507}, "sites": [["Ca", "2a", 0, 0, 0], ["Hf", "4l", 0, 0.5, 0.2454], ["W", "2d", 0, 0, 0.5], ["O", "4i", 0, 0.3197, 0], ["O", "4j", 0, 0.2875, 0.5], ["O", "8o", 0.1965, 0, 0.2913]], "relaxed_in": "r²SCAN", "starting_structure": "a calculated one from the Alexandria database"}, "ground_state": {"method": "r²SCAN", "program": "dft", "energy_above_hull_meV_per_atom": 117, "band_gap_eV": 2.89, "band_gap_with_spin_orbit_eV": 2.87, "magnetic_order": "none"}, "notes_on_the_results": {"notes": ["With 2% less and more volume (steps of 0.02 in ln V), and the shape and atoms relaxed, the pressure changes by +4.07 and −3.72 GPa, which is a bulk modulus of 195 GPa. Each 1% of volume changes a by 0.33%, b by 0.41% and c by 0.26%.", "The r²SCAN gap changes by +58 meV when squeezed and by −57 meV when stretched, so dE/d ln V is −2.88 eV and dE/dP is 14.8 meV per GPa.", "The least direct gap changes by +76 meV when squeezed and by −75 meV when stretched, so its dE/d ln V is −3.79 eV and its dE/dP is 19.5 meV per GPa."]}, "run_times": {"this_property": ["r²SCAN relaxation in a fixed cell, 6 runs (12 atoms, 256 k-points): from 10 s (2 steps) to 16 s (5 steps) on 16 vCPUs (AMD EPYC), summing to 79 s.", "r²SCAN single point with band energies, 3 runs (12 atoms, 72 k-points, bands at 43 k-points): 12 s each on 4 vCPUs (AMD EPYC), summing to 36 s.", "Together these used 23 vCPU-minutes."]}}